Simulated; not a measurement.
{"formula": "CaZrTaIr2", "space_group": "I-4m2", "property": "optical response and colour of a metal", "method": {"name": "r²SCAN", "program": "dft", "known_error": "In our tests on 21 metals, its reflectance near 633 nm missed the measured one by 4 percentage points in the median, but by 19 to 28 in copper, TiN and AuAl₂, and in an earlier test by 38 in VN."}, "notes": ["The spectrum is that of independent particles, without local fields or spin–orbit coupling. The free electrons' damping isn't calculated, but taken as 0.1 eV. The transitions between bands are smeared by 0.1 eV, and their lifetimes, which would smooth peaks and dips, are left out.", "A reflectance is a flat surface's at normal incidence, and the colour is that of its mirror reflection in daylight. They and ε are means over polarisations. The film is free-standing and has that mean ε, and the sunlight is AM1.5G. The sphere is far smaller than the wavelength, and a value for a range is a mean over photon energy.", "The lowest plasmon is taken as the first energy at which ε₁ rises through zero with an ε₂ under 2, or under 5 if that zero is sharp. The strongest peak of energy loss can lie far higher. Over 8 eV ε₁ often grazes zero, so the plasmon can be many eV wide, and another zero could have counted. Its energy hasn't been tested against measurement."], "values": {"unscreened_plasma_energy_of_free_electrons_eV": 3.52, "least_unscreened_plasma_energy_over_polarisations_eV": 3.42, "polarisation_of_plasmon_and_onset": "none, as they are those of the mean ε", "lowest_plasmon_eV": 14.04, "interband_onset_eV": null, "reflectance_percent": {"450 nm": 40, "550 nm": 38, "633 nm": 44, "650 nm": 44}, "permittivity_at_633_nm": {"ε1": 2.9, "ε2": 13}, "interband_ε2": {"0.5 eV": 47, "0.75 eV": 35, "1 eV": 30, "1.25 eV": 15, "1.5 eV": 13, "2 eV": 12, "3 eV": 11, "5 eV": 12}, "colour_CIELAB": {"L*": 69, "a*": 5, "b*": 0, "C*": 5}, "sunlight_absorbed_by_an_opaque_piece_percent": 52, "daylight_through_a_10_nm_film_percent": 38, "width_of_hyperbolic_range_eV": 0.0, "absorption_of_a_small_sphere_in_water_um2_per_um3": {"400 to 700 nm": 14, "700 to 1350 nm": 7.8}, "mean_interband_ε2_from_800_to_2500_nm": 26}, "structure": {"cell": {"a": 4.483, "c": 10.641}, "sites": [["Ca", "2a", 0, 0, 0], ["Zr", "2c", 0, 0.5, 0.25], ["Ta", "2d", 0, 0.5, 0.75], ["Ir", "4e", 0, 0, 0.3793]], "relaxed_in": "r²SCAN", "starting_structure": "a calculated one from the Open Quantum Materials Database"}, "ground_state": {"method": "r²SCAN", "program": "dft", "energy_above_hull_meV_per_atom": 10, "magnetic_order": "none"}, "notes_on_the_results": {"notes": ["The free electrons' plasma energy is 3.52 eV (3.4 across c and 3.7 along c). The mean ε₁ first rises through zero at 1.42 eV, but with an ε₂ of 14 that is too damped to count as a plasmon. The lowest zero that is sharp, or has little loss, is the plasmon at 14.04 eV.", "Up to 8 eV, the mean ε₂ of the transitions between bands has a local peak of 14 at 4.1 eV. It is already over 1 at 0.3 eV, the lowest energy that is looked at, so no onset is given. A clear window, in which it stays under 1 just above the plasmon, is looked for only where the plasmon lies under 5 eV.", "At 633 nm, by axis, ε is 5.5 + 13i across c and −2.3 + 15i along c. Depending on the polarisation, it reflects 41% across c and 52% along c, a contrast of 11 points.", "The absorption of a small sphere of it in water has no strong, clear peak between 0.5 and 5 eV, but rises to 37 μm² per μm³ by 5 eV. The sphere's plasmon needs ε₁ near −3.5 and a small ε₂.", "From 1.31 eV to 2.09 eV, ε₁ is negative for one polarisation and positive for another, and that is the widest of several such stretches. But to count as hyperbolic it has to be larger in size than ε₂ in both, and no such range is 0.05 eV wide. Within that stretch it comes nearest at 1.44 eV, where ε is 3.0 + 12i across c and −4.5 + 17i along c."]}, "run_times": {"this_property": ["r²SCAN single point with independent-particle optics (5 atoms, 576 k-points, 91 bands, k·p interpolation between the k-points): 58 s on 4 vCPUs (AMD EPYC)."]}}